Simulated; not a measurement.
{"formula": "CuCl", "space_group": "F-43m", "property": "the electronic and static permittivities, Born charges and optical vibrations at Γ", "method": {"name": "the dielectric response, starting from the crystal as relaxed in PBE0", "program": "our DFT code", "run_in": "PBE0", "as_run": ["Our DFT code calculated the response to a field and the vibrations at Γ by perturbation theory in PBE0, for the relaxed crystal."], "by_quantity": ["birefringence: PBE0, of the electrons alone, at long wavelengths; in size", "refractive index: PBE0, of the electrons alone, at long wavelengths"], "in_general": "Perturbation theory gives the electronic permittivity and, except in most magnets, the Born charges. Where it can't take the ground state's functional, another stands in. Harmonic vibrations give the ions' part. Against measurements, r²SCAN's electronic permittivity was typically 5% off (HSE06's 2%), at worst 31% high or 66% low, and the top frequency 3%. Across 120 crystals, r²SCAN's static permittivity was typically 4% off below 20, and 21% above. Our DFT code gives the electrons' response and force constants. A repeat uses VASP. Our own scripts take slopes where runs give only forces or Berry phases, impose symmetry and sum rules, find the modes, and apply Gonze and Lee's formulas."}, "notes": ["Our DFT code calculated the response to a field and the vibrations at Γ by perturbation theory in PBE0, for the relaxed crystal."], "values": {"electronic_permittivity": 3.63, "static_permittivity": 6.5, "refractive_index": 1.906, "birefringence": 0, "lowest_optical_vibration_at_Γ_in_cm⁻¹": 147, "highest_vibration_at_Γ_without_the_longitudinal_shift_in_cm⁻¹": 147, "highest_vibration_at_Γ_with_the_longitudinal_shift_in_cm⁻¹": 197}, "structure": {"cell": {"a": 5.441}, "sites": [["Cu", "4a", 0, 0, 0], ["Cl", "4c", 0.25, 0.25, 0.25]], "relaxed_in": "PBE0", "starting_structure": "a measured one from the Crystallography Open Database"}, "notes_on_the_results": {"notes": ["Electronic permittivity ε∞, with the ions held: 3.63. Well below the gap and above the vibrations, the mean gives a refractive index of 1.906.", "Born charges in e, as means over directions: Cu +1.08, Cl −1.08.", "Static permittivity, with the ions free and the cell held: 6.51. The ions' part comes from the vibration at 147 cm⁻¹, whose kinetic energy is 64% Cl and 36% Cu.", "Optical vibrations at Γ, without the longitudinal shift, in cm⁻¹: 147* (×3). Those marked * are infrared-active. With the field that a long polar wave brings, the highest frequency in any direction is 197 cm⁻¹."]}, "run_times": {"this_calculation": ["Our DFT code, PBE0 DFPT Γ-point phonons with their ground state (2 atoms, 8×8×8 k-mesh): 43 s on 16 vCPUs (Intel Xeon).", "Our DFT code, PBE0 single point (2 atoms, 6×6×6 k-mesh): 3 s on 16 vCPUs (Intel Xeon).", "Our DFT code, PBE0 DFPT permittivity and Born charges with their ground state (2 atoms, 6×6×6 k-mesh): 17 s on 16 vCPUs (Intel Xeon).", "Together these used 17 vCPU-minutes."]}}